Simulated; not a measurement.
{"formula": "V3Rh4Ge", "space_group": "P2_1", "property": "orbital make-up of the electronic states", "method": {"name": "r²SCAN, with Löwdin's projections of the states", "program": "our DFT code", "known_error": "In our tests on 61 crystals, our DFT code and VASP agreed within 0.05 eV on a centre and 1 point on a share nine times in ten, but another choice of orbitals often changes a share by 10 to 60% of itself, and typically moves a centre by 0.1 eV, or by 0.3 for an early metal's d and 0.7 for a metal's p."}, "notes": ["Our DFT code projects the states on free atoms' orbitals, made orthogonal by Löwdin's method, and our own script averages over energy, so counts and shares are approximate.", "A shell's centre is the mean energy of the middle 80% of its filled states, over all its element's atoms, and its marks are the means around their 10% and 90% points. Its count includes its share of the bonds, so a formally empty shell has one too.", "Energies are from the Fermi level, and states are counted down to −12 eV, or −17 for V 3d, Ge 4s and Ge 4p. A shell may have gaps between its marks, so its centre is a mean and needn't be a level. Weight in a distant band can pull a mark far out, and the centre too.", "Densities of states are of both spins, and are converged to about 5%, except beside narrow peaks and in dips. Those at the Fermi level are averaged over about 0.1 eV, so beside a steep edge they take in its tail.", "The rest of the states lies in shells that aren't named, such as most elements' outer s, or in no orbital, as between the atoms. Most metals' empty p shells aren't projected on, so their neighbours' counts and shares take in part of that weight.", "The remaining notes are on the crystal's structure and ground state.", "r²SCAN can give a metal moments that are too large, or that the real one lacks, and can choose the wrong order."], "values": {"filled_shells": {"V 3d": {"electrons_per_atom": 3.8, "centre_eV": -2.37, "lower_mark_eV": -5.0, "upper_mark_eV": -0.5}, "Rh 4d": {"electrons_per_atom": 8.3, "centre_eV": -3.4, "lower_mark_eV": -5.3, "upper_mark_eV": -1.5}, "Ge 4s": {"electrons_per_atom": 1.4, "centre_eV": -9.97, "lower_mark_eV": -10.9, "upper_mark_eV": -3.6}, "Ge 4p": {"electrons_per_atom": 3.0, "centre_eV": -4.58, "lower_mark_eV": -6.4, "upper_mark_eV": -1.3}}, "states_at_the_fermi_level_per_eV_per_atom": 0.32, "mean_states_per_eV_per_atom_in_ranges_from_the_fermi_level": {"−1.5 to 0 eV": 0.73, "−0.3 to 0 eV": 0.34, "0 to 0.3 eV": 0.81, "0 to 1.5 eV": 1.22}, "shares_at_the_fermi_level_percent": {"V 3d": 64, "Rh 4d": 27, "Ge 4p": 2, "Ge 4s": 1, "the rest": 6}, "states_at_the_fermi_level_per_eV_per_atom_of_its_element": {"V 3d": 0.55, "Rh 4d": 0.17, "Ge 4s": 0.015, "Ge 4p": 0.055}}, "structure": {"cell": {"a": 4.475, "b": 8.783, "c": 5.566, "beta": 90.01}, "sites": [["V", "2a", 0.065, 0, 0.0047], ["V", "2a", 0.0687, 0.0037, 0.4952], ["V", "2a", 0.4272, 0.2202, 0.0006], ["Rh", "2a", 0.0847, 0.7466, 0.2461], ["Rh", "2a", 0.0853, 0.7487, 0.755], ["Rh", "2a", 0.4244, 0.4664, 0.7551], ["Rh", "2a", 0.4247, 0.4678, 0.246], ["Ge", "2a", 0.4368, 0.2242, 0.4993]], "relaxed_in": "r²SCAN", "starting_structure": "a calculated one from the Alexandria database"}, "ground_state": {"method": "r²SCAN", "program": "our DFT code", "energy_above_hull_meV_per_atom": 32, "magnetic_order": "antiferromagnetic"}, "notes_on_the_results": {"notes": ["Within 1.5 eV of the Fermi level the density of states, per eV and atom and averaged over about 0.1 eV, is highest (1.45) at +0.75 eV. Within 1.5 eV of the Fermi level it is lowest (0.26) at −0.10 eV.", "The remaining notes are on the crystal's structure and ground state.", "The crystal's structure is within 0.1 Å of space group Pmc2_1.", "The crystal's relaxation began in space group Pmma with 16 atoms in the primitive cell, and didn't keep that symmetry.", "Against the structure on which the magnetic orders were first compared, the lowest one's relaxation shifts atoms by up to 0.40 Å."]}, "run_times": {"this_property": ["Our DFT code, r²SCAN single point with density of states (32 atoms, 100 k-points, 800-point k-mesh for the density of states, spin-polarised): 23 min on 16 vCPUs (Intel Xeon)."]}}